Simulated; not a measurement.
{"formula": "MnF3·3H2O", "space_group": "P2_1/c", "property": "Bader charges", "method": {"name": "r²SCAN+U+rVV10 (U = 1.7 eV on Mn), with Bader's analysis of the density", "program": "our DFT code", "known_error": "In our tests on over 100 crystals, our DFT code's and VASP's mean charges of an element differed by 0.01 e in the median, and by about 0.3 e at most, in perchlorates, where our DFT code's match a calculation with all the electrons."}, "notes": ["A Bader charge is not an oxidation state: in a salt it's usually smaller, and in an alloy it also counts how the atoms share the space.", "Our own script averages the atoms' charges, and gives any maximum of the density on a bond between two like atoms of a non-metal or metalloid to those atoms.", "The remaining notes are on the crystal's structure and ground state.", "In our tests on oxides, the gap in r²SCAN with a U missed measured ones by 0.5 eV on average, and was about as often too wide as too narrow.", "r²SCAN+U+rVV10 can choose the wrong magnetic order, or give one to a crystal that really has none."], "caution": "The crystal's structure or ground state is in some doubt; see the notes after the results.", "values": {"mean_charges_e": {"Mn": 2.03, "O": -1.27, "H": 0.66, "F": -0.73}, "mean_basin_volumes_Å3": {"Mn": 7.6, "O": 17.7, "H": 1.6, "F": 15.6}}, "structure": {"cell": {"a": 6.329, "b": 9.332, "c": 8.475, "beta": 99.73}, "sites": [["Mn", "2a", 0, 0, 0], ["Mn", "2d", 0.5, 0, 0.5], ["O", "4e", 0.0629, 0.0623, 0.7709], ["O", "4e", 0.2721, 0.6151, 0.5345], ["O", "4e", 0.3386, 0.1875, 0.3937], ["H", "4e", 0.0455, 0.5753, 0.8254], ["H", "4e", 0.2019, 0.046, 0.7384], ["H", "4e", 0.2631, 0.7195, 0.5162], ["H", "4e", 0.2596, 0.1844, 0.2848], ["H", "4e", 0.2565, 0.246, 0.4569], ["H", "4e", 0.378, 0.5976, 0.6319], ["F", "4e", 0.1478, 0.1555, 0.0884], ["F", "4e", 0.2429, 0.6061, 0.9758], ["F", "4e", 0.4582, 0.056, 0.702]], "relaxed_in": "r²SCAN+U+rVV10 (U = 1.7 eV on Mn)", "starting_structure": "a measured one from the Crystallography Open Database"}, "ground_state": {"method": "r²SCAN+U+rVV10", "program": "our DFT code", "energy_above_hull_meV_per_atom": 0, "magnetic_order": "ferromagnetic", "kind_of_order_is_decided_in_this_method": false}, "notes_on_the_results": {"notes": ["The basins leave out 5% of the cell, where the density is under 0.001 electrons per bohr³.", "The remaining notes are on the crystal's structure and ground state.", "The magnetic order is undecided, since the lowest states are too close to rank with confidence."]}, "run_times": {"this_property": ["Our DFT code, r²SCAN+U+rVV10 single point with Bader charges (52 atoms, 80 k-points, spin-polarised): 79 s on 16 vCPUs (AMD EPYC)."]}}